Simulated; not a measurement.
{"fragment": "MoCl4", "formula": "MoCl4", "covered_by": "N(CH3)2*, 5 in the cell, or 4.0 a nm²", "face": "tetragonal MoSi₂(112)", "about": "Part of a network of reactions for the thermal atomic layer deposition of MoSi2 on itself. The slab was cut from the crystal at rev-vdW-DF2's lattice (a = 3.215, c = 7.867 Å), and is 8.3 Å thick, with its lowest 57% of atoms held and Si outermost. In rev-vdW-DF2 it had the lowest surface energy of 19 endings of 9 low-index faces that aren't polar, each in its smallest cell, at chemical potentials midway between those of the film's equilibria with its two neighbouring solids. In rev-vdW-DF2's tests of this slab with Cl, CO and an adatom, a finer k-mesh than the energies' moved an energy of adsorption by up to 0.02 eV (1.8%), a wider cell (where the site was the same) by 0.03 eV (2.3%), and more held layers by 0.09 eV (7.4%), where the percentages are of those energies' mean size. Its outer atoms shift off their symmetric places, in patterns that lie within 0.02 eV a cell of one another. The film is taken to be this form of the crystal, though it may grow in another, or be amorphous.", "method": "Plane-wave PAW DFT in our DFT code. rev-vdW-DF2 made the structures and vibrations, from starts that learned potentials proposed, and r²SCAN+rVV10, optB88-vdW and RPBE are single points on those structures. optB88-vdW is close kin to rev-vdW-DF2, so their agreement shows little. RPBE has no dispersion, so it binds large fragments too weakly, to the slab and to each other. A star marks what is adsorbed. Energies are electronic, with no zero-point energy unless they say so. PET-MAD ran with D3 dispersion. The slab is Mo24Si60, with its lowest 48 atoms held, in a cell of 1.24 nm² by 30 Å, with a dipole correction. Its k-mesh is 2×2 shifted for structures and 3×3 for energies, which are extrapolated from a Gaussian smearing of 0.2 eV. Each energy had a search for lower electronic states. rev-vdW-DF2's also tested for a magnet, and the other methods have spin only where it found one. In a bond or a structure the slab's atoms are marked (s) and the layer's (l), and z is from the slab's highest atom under the layer alone. Atoms count as bonded within 1.22 times the sum of their covalent radii plus 0.1 Å, and hollows of different stacking aren't told apart. Wavenumbers are with the slab held still, so by the reduced mass the stretch of a bond to one of its atoms is too low, by up to about half where that atom is much the lighter. The layer is held still too, so the stretch of a heavy atom's bond to one of its light atoms can be several times too low. The layer's copies are spectators, and whatever the equation names is added to them. Every structure has that same count, which stay whole on the slab but are arranged anew, and its energy is taken against the layer alone, as its own search arranged it, which needn't be the lowest way. What is added can squeeze the spectators into the rest of a small cell, which can cost more than on a wide face at this coverage. Only a metal atom that is added, bare or in a complex, may bond to spectators, and not if one of its ligands is their like. Any other bond to one counts as another species, and so as another step. Whether such a layer would form, or last at a process's temperature, isn't tested here.", "the_layer_alone_in_rev-vdW-DF2": {"copies_by_their_bonds": {"N to 1 Si": 5}}, "known_errors": ["Against 9 binding energies of H, O and small molecules on Ru, Rh and Ir, derived from measurements, the mean absolute error was 0.33 eV (29% of the mean size) in rev-vdW-DF2, 0.49 (43%) in r²SCAN+rVV10, 0.33 (29%) in optB88-vdW and 0.29 (25%) in RPBE. In rev-vdW-DF2, all of them were too strong. RPBE's error is mostly that of NH₃ and two alkanes, which it binds too weakly or not at all. In rev-vdW-DF2, 7 differences between them of over 0.2 eV (0.61 on average) were 25% off, and 100% had the right sign. So rev-vdW-DF2 missed our pass mark (0.2 eV and 25%, with differences under 50% off and 85% right in sign). Trends between faces are barely tested. No measured case had a halogen, a precursor or a large ligand, or was on Mo or a compound.", "In all 26 whole reactions that were checked against tabulated enthalpies (of metal halides, carbonyls and RuO₄), all four methods put the way from the gaseous precursor to the film too far uphill, by a mean 1.6 to 1.9 eV a molecule (47% to 57% of the mean size). Their spread doesn't show this error, and how it's shared among the steps is unknown.", "That check is of clean faces. Among spectators only two values were checked, water's binding among O on Ru and CO's barrier to burning among O on Rh (with 0.44 of a layer, against the measured 0.5), and the mean absolute error was 0.18 eV (20% of the mean size) in rev-vdW-DF2, 0.33 (37%) in r²SCAN+rVV10, 0.18 (21%) in optB88-vdW and 0.27 (30%) in RPBE. These are too few for a pass.", "A lower arrangement may exist. A fragment that is no step's reactant has seldom had such a start.", "Of 161 random states and tops on covered faces, a search twice as long from another seed found one lower by over 0.1 eV for 29 (18%), by 1.12 eV at most, and only a higher one for 25. It found one for 1 of the 2 that had none.", "In 14 random cases with no spin in the narrower cells, VASP's r²SCAN+rVV10 gave the saddles' heights over their two ends within 0.008 eV of this program's on average (1.0% of their mean size), and 0.04 eV at worst."], "search": "The learned potential PET-MAD relaxed 56 starts, and then 32 changes to the lowest. The starts brought the free molecule down onto the layer or into a hole in it, or took its poses from the clean face, so a lower form may lie behind a barrier. Some were set aside, as one of the slab's atoms left its site (2 starts); it broke up (1 start). Another learned potential relaxed the lowest again. DFT relaxed 5 of the proposed structures.", "reaction": "MoCl4(g) → MoCl4*", "its_energy_eV": {"covered": {"rev-vdW-DF2": -0.6, "r²SCAN+rVV10": -0.45, "optB88-vdW": -0.67, "RPBE": 2.85, "range": "3.52 eV, 308% of their mean size (0.22 eV without RPBE)", "signs": "differ, but only by RPBE's"}, "clean": {"rev-vdW-DF2": -2.7, "r²SCAN+rVV10": -2.71, "optB88-vdW": -2.69, "RPBE": -1.16}}, "rise_from_the_clean_face_eV": {"rev-vdW-DF2": 2.1, "r²SCAN+rVV10": 2.27, "optB88-vdW": 2.02, "RPBE": 4.01, "range": "1.99 eV, 77% of their mean size (0.25 eV without RPBE)", "signs": "agree"}, "entrance": {"about": "A rough estimate of what it costs to get through the layer. PET-MAD pressed the molecule through the layer onto the slab and lifted it off in several ways, and DFT relaxed only the highest point of the lowest one or two, with the height of its centre held and springs that keep its bonds from stretching far, which can raise it. A point whose layer then moved by over 0.8 Å is passed over, so the easiest way in may be lower. It lay 2.2 Å from the slab. That is no saddle, it includes any rearranging of the layer, and the factor has no entropy. In rev-vdW-DF2 it takes 1.6 eV/Å to hold it there, so it's on a steep slope, and the top lies elsewhere. The layer moved by up to 0.5 Å in that relaxation, so a point further in may lie higher.", "above_the_free_molecule_eV": {"rev-vdW-DF2": 0.23, "r²SCAN+rVV10": -0.23, "optB88-vdW": 0.11, "RPBE": 2.31, "range": "2.54 eV, 353% of their mean size (0.46 eV without RPBE)", "signs": "differ"}, "°C": [200, 300, 400], "log10_Boltzmann_factor": {"rev-vdW-DF2": [-2.4, -2.0, -1.7], "r²SCAN+rVV10": [0.0, 0.0, 0.0], "optB88-vdW": [-1.2, -1.0, -0.8], "RPBE": [-24.6, -20.3, -17.3], "range": [24.6, 20.3, 17.3], "range_without_RPBE": [2.4, 2.0, 1.7]}}, "in_rev-vdW-DF2": {"bonded": "Mo to 1 Mo and 4 Si; Cl to 1 Si (×2)", "bonded_on_the_clean_face": "Mo to 1 Mo and 2 Si; Cl to 1 Si (×3)", "bonds_to_the_slab_Å": {"Mo1–Si(s)": [2.38, 2.67, 3.02, 3.07], "Mo1–Mo(s)": [2.53], "Cl2–Si(s)": [2.17], "Cl5–Si(s)": [2.28]}, "own_bonds_Å": {"Mo1–Cl3": 2.36, "Mo1–Cl4": 2.33, "Mo1–Cl5": 2.62}, "bader_charge_e": -1.46, "bader_charges_e": {"Mo1": 0.94, "Cl2": -0.7, "Cl3": -0.54, "Cl4": -0.53, "Cl5": -0.61}, "work_function_eV": {"the_layer_alone": 3.76, "with_it": 4.3}, "to_the_nearest_spectators_Å": ["Cl2–H(l) 2.28", "Cl4–H(l) 2.57", "Cl3–H(l) 2.80"], "structure_Å": "Mo1 0.00 0.00 1.07; Cl2 -1.21 -2.60 2.03; Cl3 1.43 -0.83 2.75; Cl4 -2.04 0.45 2.10; Cl5 0.59 2.27 2.23; Mo(s) -0.28 -0.65 -1.36; Si(s) -1.15 1.73 -0.61; Si(s) 2.07 -1.43 -0.61; Si(s) -1.57 -2.37 -0.10; Si(s) 1.42 1.69 0.18; H(l) -2.22 -4.61 1.68; H(l) -4.00 1.38 3.49; H(l) 1.43 -3.61 3.11"}, "doubts": ["Some of these results are doubtful; see the notes after them."], "notes_on_the_results": {"doubts": ["MoCl4*, with the layer, moves an atom of the slab by about 1.15 Å, so it doesn't simply lie on the face as that was cut.", "In rev-vdW-DF2 2 of 5 starts of MoCl4* didn't stay as they were. The lowest of those became MoCl3* + Cl*, 0.57 eV below the given state, which may be short-lived.", "On PET-MAD 25 of 112 starts of MoCl4* on the clean face broke up, so it may split as it lands. Its state is only the lowest that stayed whole."]}, "run_times": ["a search for a fragment's layers with the learned potential PET-MAD (165 atoms): 3,953 s on 16 vCPUs (AMD EPYC).", "anneals by molecular dynamics, and relaxations with a learned potential, and not DFT (129 atoms): 100 s on one shared H100.", "relaxations with a learned potential, and not DFT, 2 runs (129 to 134 atoms): 1 to 2 s each on one shared H100.", "rev-vdW-DF2 relaxation of a slab in our DFT code, 10 runs (129 to 134 atoms): 160 to 673 s each on 16 vCPUs (AMD EPYC, Intel Xeon).", "rev-vdW-DF2 single point on a slab in our DFT code, with a search for lower electronic states, 6 runs (129 to 134 atoms): 21 to 996 s each on 16 vCPUs (AMD EPYC, Intel Xeon).", "a search for a fragment's poses with the learned potential PET-MAD (89 atoms): 1,670 s on 16 vCPUs (AMD EPYC).", "a search for a fragment's poses among spectators with the learned potential PET-MAD (134 atoms): 1,526 s on 16 vCPUs (Intel Xeon).", "r²SCAN+rVV10 single point on a slab in our DFT code, with a search for lower electronic states, 3 runs (129 to 134 atoms): 141 to 415 s each on 16 vCPUs (AMD EPYC, Intel Xeon).", "optB88-vdW single point on a slab in our DFT code, with a search for lower electronic states, 3 runs (129 to 134 atoms): 53 to 152 s each on 16 vCPUs (AMD EPYC, Intel Xeon).", "RPBE single point on a slab in our DFT code, with a search for lower electronic states, 3 runs (129 to 134 atoms): 44 to 71 s each on 16 vCPUs (AMD EPYC, Intel Xeon).", "rev-vdW-DF2 single point on a slab in our DFT code, with a search for lower electronic states, 2 runs (134 atoms): 172 to 173 s each on 32 vCPUs (AMD EPYC).", "rev-vdW-DF2 force constants of an adsorbate by finite differences in our DFT code (134 atoms): 1,357 s on 16 vCPUs (Intel Xeon).", "rev-vdW-DF2 relaxation with a molecule's height held in our DFT code, with the learned potential PET-MAD choosing the steps, 2 runs (134 atoms): 199 to 304 s each on 16 vCPUs (AMD EPYC).", "r²SCAN+rVV10 single point on a slab in our DFT code, with a search for lower electronic states (134 atoms): 330 s on 32 vCPUs (AMD EPYC).", "optB88-vdW single point on a slab in our DFT code, with a search for lower electronic states (134 atoms): 124 s on 32 vCPUs (AMD EPYC).", "RPBE single point on a slab in our DFT code, with a search for lower electronic states (134 atoms): 136 s on 32 vCPUs (AMD EPYC)."]}